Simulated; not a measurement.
{"formula": "Nb3Ga2N", "space_group": "P4_132", "property": "orbital make-up of the electronic states", "method": {"name": "r²SCAN, with Löwdin's projections of the states", "program": "our DFT code", "known_error": "In our tests on 61 crystals, our DFT code and VASP agreed within 0.05 eV on a centre and 1 point on a share nine times in ten, but another choice of orbitals often changes a share by 10 to 60% of itself, and typically moves a centre by 0.1 eV, or by 0.3 for an early metal's d and 0.7 for a metal's p."}, "notes": ["Our DFT code projects the states on free atoms' orbitals, made orthogonal by Löwdin's method, and our own script averages over energy, so counts and shares are approximate.", "A shell's centre is the mean energy of the middle 80% of its filled states, over all its element's atoms, and its marks are the means around their 10% and 90% points. Its count includes its share of the bonds, so a formally empty shell has one too.", "What a shell has below the lowest energy that is counted, as in the 2s bands of N, O and F, is left out, so its count can be short.", "Energies are from the Fermi level, and states are counted down to −12 eV, or −17 for Ga 4s. A shell may have gaps between its marks, so its centre is a mean and needn't be a level. Weight in a distant band can pull a mark far out, and the centre too.", "Densities of states are of both spins, and are converged to about 5%, except beside narrow peaks and in dips. Those at the Fermi level are averaged over about 0.1 eV, so beside a steep edge they take in its tail.", "The rest of the states lies in shells that aren't named, such as most elements' outer s, or in no orbital, as between the atoms. Most metals' empty p shells aren't projected on, so their neighbours' counts and shares take in part of that weight."], "structure": {"cell": {"a": 7.004}, "sites": [["Nb", "12d", 0.125, 0.2047, 0.4547], ["Ga", "8c", 0.0695, 0.0695, 0.0695], ["N", "4a", 0.375, 0.375, 0.375]], "relaxed_in": "r²SCAN", "starting_structure": "a calculated one from the Alexandria database"}, "values": {"filled_shells": {"Nb 4d": {"electrons_per_atom": 4.0, "centre_eV": -2.91, "lower_mark_eV": -6.7, "upper_mark_eV": -0.7}, "Ga 4s": {"electrons_per_atom": 0.9, "centre_eV": -7.96, "lower_mark_eV": -10.1, "upper_mark_eV": -3.6}, "Ga 4p": {"electrons_per_atom": 2.2, "centre_eV": -3.91, "lower_mark_eV": -8.0, "upper_mark_eV": -1.6}, "N 2p": {"electrons_per_atom": 4.0, "centre_eV": -5.8, "lower_mark_eV": -7.2, "upper_mark_eV": -3.6}}, "states_at_the_fermi_level_per_eV_per_atom": 0.34, "mean_states_per_eV_per_atom_in_ranges_from_the_fermi_level": {"−1.5 to 0 eV": 0.37, "−0.3 to 0 eV": 0.55, "0 to 0.3 eV": 0.27, "0 to 1.5 eV": 0.58}, "shares_at_the_fermi_level_percent": {"Nb 4d": 82, "Ga 4p": 9, "N 2p": 3, "Ga 4s": 2, "the rest": 4}, "states_at_the_fermi_level_per_eV_per_atom_of_its_element": {"Nb 4d": 0.55, "Ga 4s": 0.021, "Ga 4p": 0.087, "N 2p": 0.063}}, "ground_state": {"method": "r²SCAN", "program": "our DFT code", "energy_above_hull_meV_per_atom": 0, "magnetic_order": "none"}, "notes_on_the_results": {"notes": ["Within 1.5 eV of the Fermi level the density of states, per eV and atom and averaged over about 0.1 eV, is highest (0.88) at the upper end of that range. Within 1.5 eV of the Fermi level it is lowest (0.18) at −1.05 eV."]}, "run_times": {"this_property": ["Our DFT code, r²SCAN single point with density of states (24 atoms, 5×5×5 k-mesh, 10×10×10 k-mesh for the density of states): 50 s on 16 vCPUs (AMD EPYC)."]}}